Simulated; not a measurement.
{"formula": "Ag2PbCl6", "space_group": "C2/c", "property": "plasma frequency and Fermi velocity", "method": {"name": "r²SCAN+rVV10", "program": "The DFT code and BoltzTraP2 26.3.1", "known_error": "In our tests on 28 metals, its plasma frequencies missed the measured ones by 13% in the median and were mostly too high, most of all in the magnets Fe and FeSn, at 1.7 and 2.6 times the measured."}, "notes": ["The remaining notes are on the crystal's structure and ground state.", "r²SCAN+rVV10 puts Cu's and Ag's filled d levels too high, so such a compound's gap is typically 1 to 2 eV too narrow, and can close."], "caution": "Some of these results are doubtful; see the notes after them.", "structure": {"cell": {"a": 15.413, "b": 9.785, "c": 6.179, "beta": 100.9}, "sites": [["Ag", "8f", 0.2518, 0.1222, 0.2596], ["Pb", "4e", 0, 0.8255, 0.25], ["Cl", "8f", 0.0945, 0.1362, 0.2002], ["Cl", "8f", 0.092, 0.3979, 0.6453], ["Cl", "8f", 0.2329, 0.1281, 0.7571]], "relaxed_in": "r²SCAN+rVV10", "starting_structure": "a calculated one from the Alexandria database"}, "values": {"plasma_frequency_eV": null, "rms_fermi_velocity_1e5_m_per_s": null, "resistivity_times_mean_free_path_1e-16_ohm_m2": null}, "ground_state": {"method": "r²SCAN+rVV10", "program": "dft", "energy_above_hull_meV_per_atom": 39, "magnetic_order": "none"}, "notes_on_the_results": {"notes": ["The sums over the Fermi surface are at 300 K, without spin–orbit coupling. The plasma frequency is Drude's, unscreened. All electrons are taken to have one mean free path λ, which isn't calculated. Correlations that make electrons heavier are left out. The figures below failed a check, so they are only a guide, and aren't given as values.", "The plasma frequency is 2.17 eV along b, 0.63 along a and 0.19 normal to the ab plane, with a root mean square of 1.31. The root-mean-square velocity is 3.45 × 10⁵ m/s. On their own k-mesh, these sums have 0.14 states per eV and atom at the Fermi level.", "The resistivity times λ is 42.1 × 10⁻¹⁶ Ω m² along b, 367 along a and 3400 normal to the ab plane, with a harmonic mean of 112. A product of over 999 isn't given as a value, since it is only rough, and the k-mesh's noise can make it far too low.", "The figures for the poorest direction aren't settled, since a plasma frequency differs by 0.10 eV between the two densest k-meshes that were used.", "These figures fail our check of the slopes at some points, where the interpolated ones are about 10% too shallow.", "The remaining notes are on the crystal's structure and ground state.", "The crystal's relaxation moved far from the starting structure."]}, "run_times": {"this_property": ["r²SCAN+rVV10 single point with band energies, 24 runs (18 atoms, 120 k-points): from 22 s (bands at 52 k-points) to 2.3 min (bands at 656 k-points) on 16 vCPUs (Intel Xeon), summing to 35 min.", "BoltzTraP2, band interpolation and Boltzmann transport, 5 runs (18 atoms, 4 bands): from 2 s (52 irreducible k-points) to 33 s (2,625 irreducible k-points) on 4 vCPUs (AMD EPYC), summing to 43 s.", "BoltzTraP2, band interpolation and Boltzmann transport (18 atoms, 4 bands, 7,952 irreducible k-points): 2.4 min on 32 vCPUs (AMD EPYC).", "Together these used 11 vCPU-hours."]}}